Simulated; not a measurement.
{"material": "amorphous SiO₂/largely crystalline HfO₂ with an oxide layer of 50% Eu and 50% Rb", "family": "dipole layers between amorphous silica and largely crystalline hafnia", "design": {"dopant": "Eu", "codopant": "Rb", "share": 50}, "added_cations_1e14_per_cm2": {"Eu": 3.63, "Rb": 3.63}, "method": "Learned potentials made this structure. NEP89 quenched the two films, and PET-MAD relaxed them, and then, with every mass set to 25 u, melted the middle of the stack at 5000 K, held it at 3200 K for 4.5 ps, cooled it to 1400 K in 9 ps and then to 100 K, and relaxed it. r²SCAN in VASP at 420 eV (PAW, Γ point, dipole correction) then relaxed it for up to 12 steps, towards 0.12 eV/Å. Atoms tagged 0 stayed where the potentials put them, and those tagged 2 moved as one body. A threshold shift is the vacuum step of a blank, which is the same stack with a layer of HfO₂, less this stack's. The learned potential is poor for open 4f shells, so it melted Y in place of Eu, and only the DFT relaxation tells the two apart. There Eu is trivalent, with its 4f electrons held in the core, so their levels are left out of the gap. Our DFT code has no PAW file of Eu, Gd or Yb with 4f in the core, so VASP calculated these cells. The undoped ones are our DFT code's.", "check_against_measurements": "This method missed its check: for six elements, differences between mean shifts were 0.32 V off, where 0.25 was allowed and predicting no change gives 0.44. That supports a large change's direction, and not its size. The other quantities are unchecked. No measured shift was compared for Eu. No measured shift was compared for Rb.", "limits": "There is no silicon channel, gate metal or fixed charge, and the layer was put at the interface by hand. The potentials have no explicit long-range electrostatics. PET-MAD's energies favour large dipoles more than r²SCAN's do, so it probably exaggerates differences between layers. The slab's free faces can set its gap. The melt's height is fixed by an assumed volume for each oxide, which the added thickness mostly repeats.", "note": "This is one small glass. Its step scatters from glass to glass by 0.6 to 1.2 V, depending on the layer, so only the mean of many is a prediction. A state's shares are of its weight inside VASP's PAW spheres, and another division would give other shares.", "zero_of_the_shifts": "The blank only adds HfO₂ to HfO₂, which should shift nothing, yet its vacuum step lies 0.26 ± 0.05 V from that of the stack with no layer, for an unknown cause. So the zero of these shifts is unsure by about that much, and those from the blank were mostly more negative than the measured ones.", "threshold_shift_of_all_cells_V": {"mean": -1.35, "standard_error": 0.097, "cells": 124, "mean_from_the_stack_with_no_layer": -1.085}, "r2SCAN": {"vacuum_step_hafnia_less_silica_eV": 0.717, "slab_gap_eV": 3.435, "highest_filled_state_shares": {"Si": 0.0, "O": 0.95, "Hf": 0.05, "Rb": 0.0, "Eu": 0.0}, "lowest_empty_state_shares": {"Si": 0.28, "O": 0.56, "Hf": 0.05, "Rb": 0.03, "Eu": 0.08}, "threshold_shift_V": -2.738, "largest_force_left_eV_per_angstrom": 0.335, "dopants": {"Eu": {"effective_coordination_number": 4.9, "oxygen_bond_angstrom": 2.281, "share_of_its_oxygens_on_Si": 0.47, "share_of_its_oxygens_on_Hf": 0.53}, "Rb": {"effective_coordination_number": 5.87, "oxygen_bond_angstrom": 2.908, "share_of_its_oxygens_on_Si": 0.78, "share_of_its_oxygens_on_Hf": 0.43}}, "Si_O_Si_bridges": 40, "oxygens_on_one_Si": 15, "O_O_bonds": 0}, "structure_from_the_learned_potentials": {"cell_angstrom": [10.5, 10.5, 29.0], "elements": "Si O O Si O O Si O O O O O O O O O O O Si Si O Si O O O O Si Si O O Si O O Si Si O Si O Si Si O O O O Si Si O O O O O O O Si Si O O O Si Si Si O O Si O O O Si O O O Si O Hf Hf O Hf O O O Hf O O Hf O O O O O O Hf Hf Hf O O O O Hf O Hf Hf O O Hf Hf O O Hf O Hf Hf O Hf O Hf O Hf O O O O O Hf O O Hf O O O Hf O O O O O O O O O O O Hf O Hf Rb O O Eu O Rb O O Eu Eu Rb O O Rb Eu O", "tags": "1101100101110010011011110110010001000101000001111001001000110110100010101112221221122122211212112222111212211222211211112211221211212112212211121111111111111111", "positions_angstrom": [[5.215, 9.667, 10.838], [3.636, 6.589, 9.726], [6.627, 9.704, 5.272], [1.265, 10.403, 12.071], [8.384, 6.549, 11.746], [6.718, 4.893, 7.466], [4.509, 2.993, 8.179], [5.898, 2.901, 9.035], [7.6, 8.615, 7.563], [0.978, 3.136, 12.819], [5.728, 5.85, 11.342], [6.539, 9.674, 9.883], [5.556, 5.339, 5.128], [1.045, 4.351, 5.789], [4.016, 9.891, 9.772], [8.348, 3.036, 8.129], [1.243, 9.675, 5.403], [7.537, 4.589, 10.096], [10.257, 3.634, 11.917], [0.204, 8.68, 6.179], [4.905, 8.233, 11.491], [5.009, 1.622, 16.407], [2.444, 4.691, 14.827], [0.034, 7.386, 10.215], [4.457, 6.346, 7.248], [2.453, 0.947, 11.801], [4.326, 6.745, 11.223], [7.862, 9.688, 6.348], [9.864, 2.401, 6.092], [9.772, 5.252, 8.626], [4.021, 10.445, 8.288], [7.293, 3.114, 5.68], [2.915, 6.08, 5.155], [10.295, 3.879, 9.006], [3.371, 5.82, 8.311], [4.822, 3.277, 6.599], [7.117, 3.914, 8.709], [0.9, 9.748, 10.547], [1.555, 5.878, 6.045], [7.219, 6.061, 10.722], [3.652, 4.265, 8.728], [3.831, 10.454, 5.168], [1.917, 5.953, 7.626], [3.85, 1.557, 8.378], [6.113, 4.17, 6.127], [3.0, 3.201, 14.916], [7.175, 7.175, 9.571], [9.008, 3.142, 12.796], [5.432, 0.215, 12.012], [1.891, 1.73, 6.021], [5.171, 9.845, 7.307], [4.031, 2.685, 13.764], [8.015, 0.734, 6.837], [0.844, 2.901, 6.525], [10.062, 6.681, 11.616], [9.223, 9.119, 5.67], [2.683, 10.059, 7.453], [0.941, 3.118, 8.139], [0.046, 8.844, 9.478], [7.579, 8.672, 9.158], [2.395, 0.167, 5.966], [3.323, 6.331, 12.365], [0.09, 5.167, 11.528], [8.362, 2.306, 6.658], [1.954, 9.582, 13.398], [4.749, 7.971, 5.249], [0.517, 7.113, 5.787], [4.431, 6.442, 5.634], [8.983, 9.32, 9.652], [0.293, 8.938, 7.786], [10.189, 3.01, 10.363], [5.069, 9.499, 5.708], [10.07, 8.81, 18.013], [6.436, 2.076, 19.674], [8.648, 1.466, 16.806], [3.617, 9.107, 22.052], [4.734, 7.359, 22.341], [6.1, 0.356, 23.813], [7.485, 2.697, 17.94], [3.616, 5.613, 22.053], [4.732, 0.358, 22.338], [10.157, 7.356, 20.248], [2.253, 3.809, 19.987], [7.398, 9.102, 23.442], [3.617, 2.11, 22.051], [2.087, 7.437, 19.589], [8.868, 5.605, 22.053], [6.144, 2.102, 21.855], [8.542, 0.352, 23.864], [5.013, 7.299, 20.229], [9.101, 7.215, 18.594], [2.149, 9.106, 23.446], [1.226, 5.57, 19.709], [3.293, 3.86, 23.865], [9.107, 2.8, 15.506], [4.923, 5.522, 18.105], [8.542, 3.85, 23.863], [4.732, 3.861, 22.339], [8.547, 7.354, 23.87], [7.394, 2.101, 23.439], [3.554, 0.326, 18.693], [10.364, 0.51, 12.707], [10.022, 2.225, 18.131], [2.147, 2.108, 23.441], [10.414, 2.001, 14.173], [0.851, 3.858, 23.815], [8.869, 9.102, 22.052], [0.874, 9.192, 19.644], [10.026, 0.357, 15.581], [9.986, 7.354, 22.344], [9.982, 3.853, 22.339], [0.898, 9.097, 21.862], [7.397, 5.603, 23.442], [10.24, 0.36, 20.207], [6.148, 9.186, 19.748], [3.298, 7.36, 23.872], [0.969, 2.029, 19.719], [7.418, 7.657, 19.534], [4.965, 3.772, 20.035], [4.941, 0.446, 20.257], [6.145, 9.1, 21.858], [6.105, 7.354, 23.815], [3.61, 3.837, 18.44], [2.393, 5.352, 18.007], [6.101, 3.857, 23.813], [2.146, 5.609, 23.445], [2.449, 2.026, 18.228], [0.894, 2.102, 21.857], [4.111, 3.09, 16.227], [8.886, 3.972, 18.716], [6.145, 5.604, 21.857], [2.214, 0.303, 20.139], [0.895, 5.602, 21.859], [10.25, 3.812, 20.232], [7.496, 3.873, 20.142], [3.293, 0.36, 23.863], [8.866, 2.101, 22.049], [2.131, 9.565, 17.938], [0.855, 7.353, 23.82], [0.851, 0.358, 23.814], [4.802, 9.18, 18.265], [6.205, 5.671, 19.625], [7.743, 5.607, 18.17], [9.983, 0.352, 22.34], [3.175, 3.553, 11.368], [2.448, 7.894, 15.772], [5.027, 1.79, 18.072], [2.015, 6.687, 14.039], [0.102, 7.308, 12.981], [6.778, 4.064, 14.604], [7.305, 0.289, 19.239], [1.815, 1.993, 15.033], [3.417, 7.352, 17.858], [3.804, 0.591, 13.421], [8.006, 1.284, 11.002], [10.252, 5.555, 18.302], [3.95, 0.456, 15.926], [8.594, 9.052, 13.835], [1.655, 9.967, 15.87], [6.506, 1.394, 15.849]]}, "structure_after_r2SCAN": {"cell_angstrom": [10.5, 10.5, 29.0], "elements": "Si O O Si O O Si O O O O O O O O O O O Si Si O Si O O O O Si Si O O Si O O Si Si O Si O Si Si O O O O Si Si O O O O O O O Si Si O O O Si Si Si O O Si O O O Si O O O Si O Hf Hf O Hf O O O Hf O O Hf O O O O O O Hf Hf Hf O O O O Hf O Hf Hf O O Hf Hf O O Hf O Hf Hf O Hf O Hf O Hf O O O O O Hf O O Hf O O O Hf O O O O O O O O O O O Hf O Hf Rb O O Eu O Rb O O Eu Eu Rb O O Rb Eu O", "tags": "1101100101110010011011110110010001000101000001111001001000110110100010101112221221122122211212112222111212211222211211112211221211212112212211121111111111111111", "positions_angstrom": [[5.193, 9.616, 10.839], [3.582, 6.64, 9.683], [6.627, 9.704, 5.272], [1.162, 10.372, 11.974], [8.239, 6.559, 11.757], [6.718, 4.893, 7.466], [4.509, 2.993, 8.179], [5.899, 2.902, 9.028], [7.6, 8.615, 7.563], [0.964, 3.104, 12.759], [5.631, 5.802, 11.23], [6.514, 9.629, 9.885], [5.556, 5.339, 5.128], [1.045, 4.351, 5.789], [4.012, 9.871, 9.759], [8.348, 3.036, 8.129], [1.243, 9.675, 5.403], [7.55, 4.591, 10.085], [10.223, 3.66, 11.938], [0.204, 8.68, 6.179], [4.837, 8.194, 11.509], [5.215, 1.616, 16.068], [2.369, 4.465, 14.708], [-0.09, 7.347, 10.232], [4.457, 6.346, 7.248], [2.406, 0.85, 11.703], [4.248, 6.714, 11.188], [7.862, 9.688, 6.348], [9.864, 2.401, 6.092], [9.784, 5.274, 8.496], [4.021, 10.445, 8.288], [7.293, 3.114, 5.68], [2.915, 6.08, 5.155], [10.266, 3.909, 8.959], [3.371, 5.82, 8.311], [4.822, 3.277, 6.599], [7.117, 3.914, 8.709], [0.888, 9.69, 10.452], [1.555, 5.878, 6.045], [7.138, 6.047, 10.694], [3.652, 4.265, 8.728], [3.831, 10.454, 5.168], [1.917, 5.953, 7.626], [3.85, 1.557, 8.378], [6.113, 4.17, 6.127], [2.982, 3.002, 14.736], [7.135, 7.141, 9.521], [8.984, 3.134, 12.797], [5.455, 0.143, 12.015], [1.891, 1.73, 6.021], [5.171, 9.845, 7.307], [3.982, 2.482, 13.562], [8.015, 0.734, 6.837], [0.844, 2.901, 6.525], [9.911, 6.733, 11.672], [9.223, 9.119, 5.67], [2.683, 10.059, 7.453], [0.941, 3.118, 8.139], [-0.003, 8.791, 9.462], [7.552, 8.645, 9.154], [2.395, 0.167, 5.966], [3.228, 6.228, 12.274], [0.024, 5.238, 11.699], [8.362, 2.306, 6.658], [1.773, 9.486, 13.258], [4.749, 7.971, 5.249], [0.517, 7.113, 5.787], [4.431, 6.442, 5.634], [8.946, 9.303, 9.642], [0.293, 8.938, 7.786], [10.159, 3.13, 10.347], [5.069, 9.499, 5.708], [10.451, 8.672, 17.362], [6.704, 2.109, 19.238], [8.625, 1.218, 16.716], [3.947, 9.013, 21.561], [5.064, 7.264, 21.85], [6.429, 0.262, 23.322], [7.612, 2.784, 17.533], [3.946, 5.518, 21.562], [5.062, 0.263, 21.847], [10.43, 7.303, 19.734], [2.585, 3.698, 19.597], [7.728, 9.007, 22.951], [3.947, 2.015, 21.56], [2.388, 7.299, 19.216], [9.197, 5.51, 21.562], [6.474, 2.007, 21.364], [8.872, 0.257, 23.373], [5.386, 7.24, 19.707], [9.46, 7.112, 18.054], [2.479, 9.012, 22.955], [1.536, 5.423, 19.26], [3.623, 3.765, 23.374], [9.303, 2.786, 15.55], [5.292, 5.361, 17.645], [8.872, 3.756, 23.372], [5.062, 3.766, 21.848], [8.877, 7.259, 23.379], [7.724, 2.007, 22.948], [3.844, 0.243, 18.196], [10.259, 0.529, 12.513], [10.14, 2.007, 17.899], [2.476, 2.014, 22.95], [10.377, 1.952, 14.133], [1.18, 3.764, 23.324], [9.199, 9.007, 21.561], [1.25, 9.075, 19.253], [9.786, 0.235, 15.296], [10.316, 7.259, 21.853], [10.312, 3.759, 21.848], [1.228, 9.002, 21.37], [7.727, 5.508, 22.951], [10.557, 0.182, 19.74], [6.467, 9.13, 19.229], [3.628, 7.266, 23.381], [1.237, 1.91, 19.275], [7.761, 7.661, 18.896], [5.321, 3.693, 19.609], [5.325, 0.357, 19.75], [6.475, 9.005, 21.366], [6.435, 7.259, 23.324], [3.905, 3.714, 18.064], [2.729, 5.23, 17.619], [6.43, 3.762, 23.322], [2.476, 5.514, 22.954], [2.679, 1.94, 17.826], [1.224, 2.007, 21.366], [4.259, 3.036, 15.907], [9.231, 3.879, 18.204], [6.475, 5.509, 21.366], [2.547, 0.191, 19.69], [1.225, 5.508, 21.368], [10.586, 3.764, 19.738], [7.864, 3.862, 19.682], [3.623, 0.265, 23.372], [9.196, 2.006, 21.558], [2.449, 9.402, 17.571], [1.185, 7.258, 23.329], [1.181, 0.264, 23.323], [5.144, 9.126, 17.785], [6.572, 5.609, 19.131], [8.085, 5.55, 17.644], [10.313, 0.258, 21.848], [3.125, 3.398, 11.286], [2.524, 7.667, 15.491], [5.249, 1.835, 17.723], [1.796, 6.411, 13.901], [-0.155, 7.434, 13.032], [7.03, 4.311, 15.06], [7.619, 0.301, 18.421], [1.827, 1.779, 14.882], [3.752, 7.258, 17.47], [3.705, 0.347, 13.404], [7.905, 1.366, 11.019], [10.589, 5.449, 17.796], [4.178, 0.404, 15.795], [8.185, 9.305, 13.466], [1.333, 9.567, 15.69], [6.702, 1.342, 15.529]]}, "run_times": ["melt and quench of 2 cells with the learned potential PET-MAD, 64 runs (160 atoms): 1,997 to 6,272 s each on 4 vCPUs (AMD EPYC, Intel Xeon).", "r²SCAN relaxation in VASP, 124 runs (160 atoms): 859 to 5,820 s each on 16 vCPUs (AMD EPYC, Intel Xeon).", "HSE06 single point in VASP, 4 runs (160 atoms): 1,174 to 1,704 s each on 16 vCPUs (AMD EPYC).", "r²SCAN relaxation in VASP, with no result as it passed its time limit: 24,004 s on 16 vCPUs (AMD EPYC)."]}